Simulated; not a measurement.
{"series": "AlN with n Zn on cation sites and n Zr on cation sites, in a cell of 48 formula units, as a film at +3% strain", "what_changes": "the number n", "about": "These values are gathered from the members' own records, and the series may have further members that aren't given here. A pair of members is compared in the methods that have both. The methods disagree on it if two put it in opposite orders, each by more than any stated margin, and it's otherwise too close to tell if one is within that margin. Signs are counted likewise. A percentage is null where the mean size is within the margin. Agreement between methods doesn't show that they're right.", "quantities": [{"quantity": "the wurtzite phase's gap, in eV", "methods_and_checks": ["DFT, from structures that the learned potential PET-MAD proposed. Each semilocal functional has its own relaxations, and any other method is a single point on those of r²SCAN+rVV10. A film is a bulk cell, strained from its own composition's stress-free wurtzite phase. The gap counts a defect's level. The nearest checks against measurements follow. The HSE06 gap, against AlScN, AlBN, AlYN and ZnMgO films: 12% off on 13 values (mark 10%); the changes are 39% off; 7 of 8 go the right way. This missed our marks."], "members": [{"member": "n = 0 (Al48N48)", "r²SCAN+rVV10": 4.26, "r²SCAN": 4.27, "PBEsol": 3.51, "LDA": 3.8, "HSE06": 4.99, "G₀W₀@r²SCAN": 5.73}, {"member": "n = 4 (Al40Zn4Zr4N48)", "r²SCAN+rVV10": 2.61, "r²SCAN": 2.63, "PBEsol": 2.24, "LDA": 2.22, "HSE06": 3.43}, {"member": "n = 8 (Al32Zn8Zr8N48)", "r²SCAN+rVV10": 2.04, "r²SCAN": 2.08, "PBEsol": 1.68, "LDA": 1.61, "HSE06": 2.86}], "agreement": {"margin": 0.03, "all methods": {"on_each_member's_sign": {"agree": 3, "disagree": 0}, "on_each_pair's_order": {"agree": 3, "disagree": 0}}, "r²SCAN against r²SCAN+rVV10": {"on_each_member's_sign": {"agree": 3, "disagree": 0}, "on_each_pair's_order": {"agree": 3, "disagree": 0}, "mean_difference": 0.0233, "mean_absolute_difference_as_percent_of_the_mean_size": 0.8, "mean_absolute_difference_in_changes_between_members_as_percent_of_their_mean_size": 1.4}, "PBEsol against r²SCAN+rVV10": {"on_each_member's_sign": {"agree": 3, "disagree": 0}, "on_each_pair's_order": {"agree": 3, "disagree": 0}, "mean_difference": -0.493, "mean_absolute_difference_as_percent_of_the_mean_size": 16.6, "mean_absolute_difference_in_changes_between_members_as_percent_of_their_mean_size": 17.6}, "LDA against r²SCAN+rVV10": {"on_each_member's_sign": {"agree": 3, "disagree": 0}, "on_each_pair's_order": {"agree": 3, "disagree": 0}, "mean_difference": -0.427, "mean_absolute_difference_as_percent_of_the_mean_size": 14.4, "mean_absolute_difference_in_changes_between_members_as_percent_of_their_mean_size": 3.2}, "HSE06 against r²SCAN+rVV10": {"on_each_member's_sign": {"agree": 3, "disagree": 0}, "on_each_pair's_order": {"agree": 3, "disagree": 0}, "mean_difference": 0.79, "mean_absolute_difference_as_percent_of_the_mean_size": 26.6, "mean_absolute_difference_in_changes_between_members_as_percent_of_their_mean_size": 4.1}}}, {"quantity": "the barrier to uniform reversal by the layered hexagonal structure, in meV per formula unit", "methods_and_checks": ["DFT, from structures that the learned potential PET-MAD proposed. Each semilocal functional has its own relaxations, and any other method is a single point on those of r²SCAN+rVV10. A film is a bulk cell, strained from its own composition's stress-free wurtzite phase. A barrier is its top over the starting state, so it leaves out the larger climb from any lower structure on the way. Barriers have no measured values. The nearest checks against measurements follow, for r²SCAN+rVV10. The steepest slope of a uniform reversal's energy against its polarisation, in stress-free cells, against alloy films' coercive fields: 4.0 times as large on 9 values (mark 50%). This missed our marks. In clamped AlScN it's 6 times. Films switch by nuclei and moving walls. That slope's relative changes, against those of coercive fields: the changes are 39% off; 12 of 14 go the right way. This met our marks."], "members": [{"member": "n = 0 (Al48N48)", "r²SCAN+rVV10": 212.6, "r²SCAN": 221.2, "PBEsol": 183.5, "LDA": 182.8, "HSE06": 211.9, "RPA@r²SCAN": 219.0}, {"member": "n = 4 (Al40Zn4Zr4N48)", "r²SCAN+rVV10": 172.6, "r²SCAN": 180.4, "PBEsol": 142.5, "LDA": 142.2, "HSE06": 171.6}, {"member": "n = 8 (Al32Zn8Zr8N48)", "r²SCAN+rVV10": 150.8, "r²SCAN": 158.7, "PBEsol": 120.7, "LDA": 120.9, "HSE06": 151.2}], "agreement": {"margin": 2.0, "all methods": {"on_each_member's_sign": {"agree": 3, "disagree": 0}, "on_each_pair's_order": {"agree": 3, "disagree": 0}}, "r²SCAN against r²SCAN+rVV10": {"on_each_member's_sign": {"agree": 3, "disagree": 0}, "on_each_pair's_order": {"agree": 3, "disagree": 0}, "mean_difference": 8.1, "mean_absolute_difference_as_percent_of_the_mean_size": 4.5, "mean_absolute_difference_in_changes_between_members_as_percent_of_their_mean_size": 1.3}, "PBEsol against r²SCAN+rVV10": {"on_each_member's_sign": {"agree": 3, "disagree": 0}, "on_each_pair's_order": {"agree": 3, "disagree": 0}, "mean_difference": -29.8, "mean_absolute_difference_as_percent_of_the_mean_size": 16.7, "mean_absolute_difference_in_changes_between_members_as_percent_of_their_mean_size": 1.6}, "LDA against r²SCAN+rVV10": {"on_each_member's_sign": {"agree": 3, "disagree": 0}, "on_each_pair's_order": {"agree": 3, "disagree": 0}, "mean_difference": -30.0, "mean_absolute_difference_as_percent_of_the_mean_size": 16.8, "mean_absolute_difference_in_changes_between_members_as_percent_of_their_mean_size": 1.0}, "HSE06 against r²SCAN+rVV10": {"on_each_member's_sign": {"agree": 3, "disagree": 0}, "on_each_pair's_order": {"agree": 3, "disagree": 0}, "mean_difference": -0.433, "mean_absolute_difference_as_percent_of_the_mean_size": 0.4, "mean_absolute_difference_in_changes_between_members_as_percent_of_their_mean_size": 2.3}}}, {"quantity": "the barrier on the lowest free path found, in meV per formula unit", "methods_and_checks": ["DFT, from structures that the learned potential PET-MAD proposed. Each semilocal functional has its own relaxations, and any other method is a single point on those of r²SCAN+rVV10. A film is a bulk cell, strained from its own composition's stress-free wurtzite phase. A barrier is its top over the starting state, so it leaves out the larger climb from any lower structure on the way. On a free path the rows of atoms needn't reverse in step, so its barrier depends on the cell's size. The main method is r²SCAN+rVV10. The other methods have only the saddle that is highest in the main one. Barriers have no measured values. The nearest checks against measurements follow, for r²SCAN+rVV10. The steepest slope of a uniform reversal's energy against its polarisation, in stress-free cells, against alloy films' coercive fields: 4.0 times as large on 9 values (mark 50%). This missed our marks. In clamped AlScN it's 6 times. Films switch by nuclei and moving walls. That slope's relative changes, against those of coercive fields: the changes are 39% off; 12 of 14 go the right way. This met our marks."], "members": [{"member": "n = 0 (Al48N48)", "r²SCAN+rVV10": 81.3, "r²SCAN": 78.8, "PBEsol": 78.1, "LDA": 80.9, "HSE06": 79.1}, {"member": "n = 4 (Al40Zn4Zr4N48)", "r²SCAN+rVV10": 67.5, "r²SCAN": 66.1, "PBEsol": 62.9, "LDA": 64.5, "HSE06": 65.8}, {"member": "n = 8 (Al32Zn8Zr8N48)", "r²SCAN+rVV10": 57.4, "r²SCAN": 56.1, "PBEsol": 54.3, "LDA": 55.4, "HSE06": 56.4}], "agreement": {"margin": 2.0, "all methods": {"on_each_member's_sign": {"agree": 3, "disagree": 0}, "on_each_pair's_order": {"agree": 3, "disagree": 0}}, "r²SCAN against r²SCAN+rVV10": {"on_each_member's_sign": {"agree": 3, "disagree": 0}, "on_each_pair's_order": {"agree": 3, "disagree": 0}, "mean_difference": -1.73, "mean_absolute_difference_as_percent_of_the_mean_size": 2.5, "mean_absolute_difference_in_changes_between_members_as_percent_of_their_mean_size": 5.0}, "PBEsol against r²SCAN+rVV10": {"on_each_member's_sign": {"agree": 3, "disagree": 0}, "on_each_pair's_order": {"agree": 3, "disagree": 0}, "mean_difference": -3.63, "mean_absolute_difference_as_percent_of_the_mean_size": 5.3, "mean_absolute_difference_in_changes_between_members_as_percent_of_their_mean_size": 6.3}, "LDA against r²SCAN+rVV10": {"on_each_member's_sign": {"agree": 3, "disagree": 0}, "on_each_pair's_order": {"agree": 3, "disagree": 0}, "mean_difference": -1.8, "mean_absolute_difference_as_percent_of_the_mean_size": 2.6, "mean_absolute_difference_in_changes_between_members_as_percent_of_their_mean_size": 10.9}, "HSE06 against r²SCAN+rVV10": {"on_each_member's_sign": {"agree": 3, "disagree": 0}, "on_each_pair's_order": {"agree": 3, "disagree": 0}, "mean_difference": -1.63, "mean_absolute_difference_as_percent_of_the_mean_size": 2.4, "mean_absolute_difference_in_changes_between_members_as_percent_of_their_mean_size": 5.0}}}, {"quantity": "the polarisation that reverses by the layered hexagonal structure, in μC/cm²", "methods_and_checks": ["DFT, from structures that the learned potential PET-MAD proposed. Each semilocal functional has its own relaxations, and any other method is a single point on those of r²SCAN+rVV10. A film is a bulk cell, strained from its own composition's stress-free wurtzite phase. The nearest checks against measurements follow, for r²SCAN+rVV10. The polarisation, against the remanent one of AlScN, AlBN, AlYN, AlGdN, GaScN and ZnMgO films: 7% off on 15 values (mark 10%); the changes are 37% off; 6 of 6 go the right way. This met our marks."], "members": [{"member": "n = 0 (Al48N48)", "r²SCAN+rVV10": 121.0, "r²SCAN": 120.8, "PBEsol": 119.1, "LDA": 120.9}, {"member": "n = 4 (Al40Zn4Zr4N48)", "r²SCAN+rVV10": 109.7, "r²SCAN": 110.0, "PBEsol": 107.6, "LDA": 108.8}, {"member": "n = 8 (Al32Zn8Zr8N48)", "r²SCAN+rVV10": 101.6, "r²SCAN": 102.2, "PBEsol": 99.0, "LDA": 99.7}], "agreement": {"margin": 0.3, "all methods": {"on_each_member's_sign": {"agree": 3, "disagree": 0}, "on_each_pair's_order": {"agree": 3, "disagree": 0}}, "r²SCAN against r²SCAN+rVV10": {"on_each_member's_sign": {"agree": 3, "disagree": 0}, "on_each_pair's_order": {"agree": 3, "disagree": 0}, "mean_difference": 0.233, "mean_absolute_difference_as_percent_of_the_mean_size": 0.3, "mean_absolute_difference_in_changes_between_members_as_percent_of_their_mean_size": 4.1}, "PBEsol against r²SCAN+rVV10": {"on_each_member's_sign": {"agree": 3, "disagree": 0}, "on_each_pair's_order": {"agree": 3, "disagree": 0}, "mean_difference": -2.2, "mean_absolute_difference_as_percent_of_the_mean_size": 2.0, "mean_absolute_difference_in_changes_between_members_as_percent_of_their_mean_size": 3.6}, "LDA against r²SCAN+rVV10": {"on_each_member's_sign": {"agree": 3, "disagree": 0}, "on_each_pair's_order": {"agree": 3, "disagree": 0}, "mean_difference": -0.967, "mean_absolute_difference_as_percent_of_the_mean_size": 0.9, "mean_absolute_difference_in_changes_between_members_as_percent_of_their_mean_size": 9.3}}}]}